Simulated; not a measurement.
{"formula": "Ba3ZrTa4O15", "space_group": "P4/mbm", "property": "spin–orbit splittings at the band edges", "method": {"name": "r²SCAN with spin–orbit coupling", "program": "dft", "known_error": "In our tests on 11 semiconductors with no atom heavier than tellurium, r²SCAN's split-off energies were typically 5% under the measured ones (in Carrier and Wei, arXiv:cond-mat/0403409), while its gaps are usually too narrow, and its spin splittings have had only one test against measurement (Sakano et al., arXiv:1205.3005)."}, "notes": ["The bands, and so the gap, were made self-consistent with spin–orbit coupling, with no atom moved.", "The crystal has an inversion, which with time reversal keeps every level twofold, so no band's spins are split.", "Coordinates of k are in the reciprocal axes of the conventional cell.", "The remaining notes are on the crystal's structure and ground state.", "The gap in r²SCAN is typically 20 to 30% too narrow, by our tests."], "values": {"r²SCAN_gap_without_the_coupling_eV": 2.75, "r²SCAN_gap_with_the_coupling_eV": 2.74, "valence_top_at": "Γ", "conduction_bottom_at": "near k = (0.25, 0.17, 0)", "valence_spin_splitting_meV": 0, "valence_spin_splitting_coefficient_α_eV_Å": 0, "conduction_spin_splitting_meV": 0, "conduction_spin_splitting_coefficient_α_eV_Å": 0}, "structure": {"cell": {"a": 12.717, "c": 3.997}, "sites": [["Ba", "2a", 0, 0, 0], ["Ba", "4g", 0.1702, 0.6702, 0], ["Zr", "2c", 0, 0.5, 0.5], ["Ta", "8j", 0.0747, 0.2135, 0.5], ["O", "2d", 0, 0.5, 0], ["O", "4h", 0.2832, 0.7832, 0.5], ["O", "8i", 0.0822, 0.2044, 0], ["O", "8j", 0.0105, 0.6646, 0.5], ["O", "8j", 0.0659, 0.8617, 0.5]], "relaxed_in": "r²SCAN", "starting_structure": "a calculated one from the Materials Project"}, "ground_state": {"method": "r²SCAN", "program": "dft", "energy_above_hull_meV_per_atom": 21, "magnetic_order": "none"}, "notes_on_the_results": {"notes": ["Without the coupling, neither edge is a threefold level that lies clear of the other bands, so no split-off energy is given.", "The remaining notes are on the crystal's structure and ground state.", "The crystal's relaxation began in space group P4bm with 46 atoms in the primitive cell, and ended within 0.03 Å of the higher symmetry of space group P4/mbm."]}, "run_times": {"this_property": ["r²SCAN+SOC single point with band energies (46 atoms, 16 k-points, with a search for the band edges over many further k-points): 88 s on 16 vCPUs (Intel Xeon)."]}}